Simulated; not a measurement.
{"formula": "Ni2VTe2Se", "space_group": "P2_1/m", "property": "Bader charges", "method": {"name": "r²SCAN+rVV10, with Bader's analysis of the density", "program": "our DFT code", "known_error": "In our tests on over 100 crystals, our DFT code's and VASP's mean charges of an element differed by 0.01 e in the median, and by about 0.3 e at most, in perchlorates, where our DFT code's match a calculation with all the electrons."}, "notes": ["Sites are numbered by element in the order of the structure's list, and are given only where an element's atoms differ by 0.05 e or more.", "A Bader charge is not an oxidation state: in a salt it's usually smaller, and in an alloy it also counts how the atoms share the space.", "Our own script averages the atoms' charges, and gives any maximum of the density on a bond between two like atoms of a non-metal or metalloid to those atoms.", "Electrons between the atoms, as in an electride, count as an atom's unless the density has a maximum there.", "The values leave out spin–orbit coupling.", "The remaining notes are on the crystal's structure and ground state.", "Without a U, r²SCAN+rVV10 can turn an insulating sulfide or selenide with moments into a metal, as r²SCAN did GaV₄S₈ in our tests, though most such metals had no gap in HSE06 either.", "r²SCAN+rVV10 can give a metal moments that are too large, or that the real one lacks, and can choose the wrong order."], "values": {"mean_charges_e": {"Ni": -0.05, "V": 1.23, "Te": -0.23, "Se": -0.67}, "charges_of_unlike_sites_e": {"Ni1": -0.15, "Ni2": 0.05, "Te1": -0.21, "Te2": -0.26}, "mean_basin_volumes_Å3": {"Ni": 12.5, "V": 10.5, "Te": 31.4, "Se": 29.7}}, "structure": {"cell": {"a": 7.339, "b": 3.648, "c": 10.133, "beta": 109.42}, "sites": [["Ni", "2e", 0.0428, 0.25, 0.4359], ["Ni", "2e", 0.5877, 0.25, 0.089], ["V", "2e", 0.2127, 0.25, 0.7025], ["Te", "2e", 0.5889, 0.25, 0.8382], ["Te", "2e", 0.7163, 0.25, 0.493], ["Se", "2e", 0.923, 0.25, 0.1896]], "relaxed_in": "r²SCAN+rVV10", "starting_structure": "a calculated one from the Open Quantum Materials Database"}, "ground_state": {"method": "r²SCAN+rVV10", "program": "our DFT code", "energy_above_hull_meV_per_atom": 66, "magnetic_order": "antiferromagnetic"}, "run_times": {"this_property": ["Our DFT code, r²SCAN+rVV10 single point with Bader charges (24 atoms, 168 k-points, spin-polarised): 2.2 min on 16 vCPUs (AMD EPYC)."]}}